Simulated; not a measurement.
{"formula": "C13H13NOS", "space_group": "Pc", "property": "Bader charges", "method": {"name": "r²SCAN+rVV10, with Bader's analysis of the density", "program": "our DFT code", "known_error": "In our tests on over 100 crystals, our DFT code's and VASP's mean charges of an element differed by 0.01 e in the median, and by about 0.3 e at most, in perchlorates, where our DFT code's match a calculation with all the electrons."}, "notes": ["Sites are numbered by element in the order of the structure's list, and are given only where an element's atoms differ by 0.05 e or more.", "A Bader charge is not an oxidation state: in a salt it's usually smaller, and in an alloy it also counts how the atoms share the space.", "Our own script averages the atoms' charges, and gives any maximum of the density on a bond between two like atoms of a non-metal or metalloid to those atoms.", "The remaining notes are on the crystal's structure and ground state.", "In a crystal of molecules, the gap in r²SCAN+rVV10 was typically 35 to 45% narrower than by G₀W₀ in our tests."], "structure": {"cell": {"a": 13.699, "b": 5.107, "c": 8.086, "beta": 106.77}, "sites": [["C", "2a", 0, 0.0333, 0], ["C", "2a", 0.0103, 0.4164, 0.8349], ["C", "2a", 0.0579, 0.199, 0.9288], ["C", "2a", 0.1691, 0.1502, 0.9573], ["C", "2a", 0.3669, 0.2925, 0.1467], ["C", "2a", 0.4144, 0.4672, 0.0619], ["C", "2a", 0.423, 0.0833, 0.238], ["C", "2a", 0.516, 0.4359, 0.0685], ["C", "2a", 0.5247, 0.0518, 0.2455], ["C", "2a", 0.5723, 0.2286, 0.1619], ["C", "2a", 0.8511, 0.2987, 0.8846], ["C", "2a", 0.8972, 0.0805, 0.9784], ["C", "2a", 0.9077, 0.4655, 0.8116], ["H", "2a", 0.0354, 0.1373, 0.5723], ["H", "2a", 0.054, 0.4502, 0.2791], ["H", "2a", 0.1887, 0.0557, 0.4848], ["H", "2a", 0.1941, 0.213, 0.847], ["H", "2a", 0.3714, 0.3689, 0.4923], ["H", "2a", 0.3871, 0.0551, 0.8041], ["H", "2a", 0.552, 0.4249, 0.5028], ["H", "2a", 0.5676, 0.1124, 0.815], ["H", "2a", 0.6964, 0.2529, 0.0702], ["H", "2a", 0.7062, 0.0312, 0.2268], ["H", "2a", 0.7288, 0.5134, 0.8044], ["H", "2a", 0.8533, 0.0514, 0.5347], ["H", "2a", 0.8725, 0.3642, 0.2392], ["O", "2a", 0.7498, 0.3431, 0.866], ["N", "2a", 0.6773, 0.2082, 0.1798], ["S", "2a", 0.239, 0.3467, 0.145]], "relaxed_in": "r²SCAN+rVV10", "starting_structure": "a measured one from the Crystallography Open Database"}, "values": {"mean_charges_e": {"C": 0.03, "H": 0.16, "O": -1.23, "N": -1.23, "S": 0.0}, "charges_of_unlike_sites_e": {"C1": -0.03, "C2": -0.04, "C3": 0.0, "C4": -0.08, "C5": -0.15, "C6": -0.02, "C7": -0.02, "C8": -0.04, "C9": -0.03, "C10": 0.35, "C11": 0.47, "C12": -0.03, "C13": -0.03, "H1": 0.06, "H2": 0.06, "H3": 0.06, "H4": 0.06, "H5": 0.08, "H6": 0.07, "H7": 0.06, "H8": 0.05, "H9": 0.45, "H10": 0.43, "H11": 0.62, "H12": 0.05, "H13": 0.06}, "mean_basin_volumes_Å3": {"C": 10.3, "H": 5.7, "O": 16.7, "N": 15.4, "S": 27.3}}, "ground_state": {"method": "r²SCAN+rVV10", "program": "our DFT code", "energy_above_hull_meV_per_atom": 157, "magnetic_order": "none"}, "run_times": {"this_property": ["Our DFT code, r²SCAN+rVV10 single point with Bader charges (58 atoms, 80 k-points): 42 s on 16 vCPUs (Intel Xeon)."]}}